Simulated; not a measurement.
{"formula": "Sr3Al2Ge2", "space_group": "Immm", "property": "electron–phonon coupling and superconductivity", "method": {"name": "Harmonic phonons and their coupling to the electrons by linear response in r²SCAN, without spin–orbit coupling, and then the isotropic Eliashberg equations, with an assumed μ* of 0.13, the conventional value (arXiv:cond-mat/9604124), which we take at the phonons' root mean square energy", "program": "dft", "known_error": "In our tests on 39 superconductors it gave 0.3 to 5.5 times the measured transition temperature, and typically 1.3 times, on 20 its λ was typically 1.5 times the value inferred from experiment, and a few metals that hardly superconduct, or don't, got transitions of up to 12 K."}, "notes": ["The mesh of phonons stands for a supercell 13 Å wide. The electrons' smearing of 0.4 eV, with which the phonons were calculated, can hide a weak charge-density wave. For the sums over the Fermi surface, the phonons and their coupling were interpolated onto a much denser mesh.", "A transition temperature of zero means that none was found down to 0.1 K."], "caution": "Some of these results are doubtful; see the notes after them.", "values": {"electron_phonon_coupling_lambda": 0.29, "lambda_by_the_element_that_moves": {"Sr": 0.12, "Al": 0.11, "Ge": 0.06}, "three_lowest_branches_share_of_lambda_percent": 11, "most_strongly_coupled_share_of_the_zone_that_gives_half_of_lambda_percent": 36, "superconducting_temperature_K": 0.0, "superconducting_temperature_at_other_mu_star_K": {"0.10": 0, "0.16": 0}, "superconducting_temperature_anisotropic_K": 0.0, "sommerfeld_coefficient_with_phonon_enhancement_mJ_per_K2_per_mol_of_formula_units": 5.7, "states_of_both_spins_at_fermi_level_per_eV_per_atom": 0.27, "plasma_energy_eV": 2.3, "root_mean_square_fermi_speed_1e6_m_per_s": 0.47, "coupling_weighted_logarithmic_mean_phonon_energy_meV": 16, "coupling_weighted_root_mean_square_phonon_energy_meV": 19, "lambda_times_mean_square_phonon_energy_meV2": 110, "phonon_energy_below_which_half_of_lambda_lies_meV": 16, "highest_phonon_energy_meV": 48}, "structure": {"cell": {"a": 4.234, "b": 4.87, "c": 19.234}, "sites": [["Sr", "2a", 0, 0, 0], ["Sr", "4j", 0.5, 0, 0.1844], ["Al", "4i", 0, 0, 0.4336], ["Ge", "4j", 0.5, 0, 0.3595]], "relaxed_in": "r²SCAN", "starting_structure": "a calculated one from the Materials Project"}, "ground_state": {"method": "r²SCAN", "program": "dft", "energy_above_hull_meV_per_atom": 0, "magnetic_order": "none"}, "notes_on_the_results": {"notes": ["With an eighth of the points on the mesh for the Fermi surface, λ comes out within 1%. The full mesh's density of states is within 3% of the converged one. The phonons' own mesh wasn't refined. The phonons were calculated directly at none of the wavevectors that would double the primitive cell, so an instability there could be missed."]}, "run_times": {"this_property": ["r²SCAN single point, 2 runs (7 atoms): 6 s (48 k-points) and 19 s (480 k-points) on 4 vCPUs (AMD EPYC).", "r²SCAN relaxation (7 atoms, 240 k-points, 3 steps): 6 s on 16 vCPUs (AMD EPYC).", "r²SCAN DFPT electron–phonon coupling with its ground state, Boltzmann resistivity and Eliashberg equations (7 atoms, 243 k-points, 9-point q-mesh, 4,608-point fine k- and q-mesh): 30 min on 60 vCPUs (AMD EPYC).", "Together these used 30 vCPU-hours."]}}